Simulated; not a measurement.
{"formula": "PbPdUO6", "space_group": "P-31c", "property": "electric field gradients and quadrupole couplings", "method": {"name": "r²SCAN", "program": "dft", "known_error": "In our tests on 74 crystals, 83 quadrupole couplings of various elements lay typically 10% from the measured ones, and within 25% four times in five, though small ones can be far off."}, "notes": ["The gradients are for atoms at rest. Vzz is the tensor's principal value of largest size. A coupling is the size of eQVzz/h, for the isotope's tabulated quadrupole moment Q (Stone, IAEA, INDC(NDS)-0833, 2021). The gradients are calculated with harder PAW data than usual, which can change the gradients at elements other than U by about a tenth.", "Spin–orbit coupling is left out, which can move the gradients at and beside Pb and U. In our tests it moved some heavy elements' by next to nothing, and Bi's in Bi₂Se₃ by over half.", "The remaining notes are on the crystal's structure and ground state.", "Where empty 5f levels set the gap, that in r²SCAN can be far narrower than a hybrid functional's, and we haven't tested it against measurement.", "With spin–orbit coupling a gap in r²SCAN is usually too narrow, so it needn't be nearer the real one than the gap without."], "structure": {"cell": {"a": 5.39, "c": 10.817}, "sites": [["Pb", "2b", 0, 0, 0], ["Pd", "2c", "1/3", "2/3", 0.25], ["U", "2d", "2/3", "1/3", 0.25], ["O", "12i", 0.0104, 0.369, 0.1468]], "relaxed_in": "r²SCAN", "starting_structure": "a calculated one from the Alexandria database"}, "values": {"sites": {"Pb": {"Vzz_1e21_V_per_m2": -8.42, "asymmetry": 0.0}, "Pd": {"Vzz_1e21_V_per_m2": null}, "U": {"Vzz_1e21_V_per_m2": 37.0, "asymmetry": 0.0, "Vzz_axis": "along c"}, "O": {"Vzz_1e21_V_per_m2": 11.1, "asymmetry": 0.37, "isotope": "17O", "quadrupole_coupling_size_MHz": 6.85, "highest_NQR_line_MHz": 2.0}}}, "ground_state": {"method": "r²SCAN", "program": "dft", "energy_above_hull_meV_per_atom": 50, "magnetic_order": "none"}, "notes_on_the_results": {"notes": ["In 10²¹ V/m², Vzz comes out as −3.41 (asymmetry 0.00) at Pd. That isn't given as a value, since it's what is left of large parts that cancel, on which our codes have disagreed."]}, "run_times": {"this_property": ["r²SCAN single point with electric field gradients (18 atoms, 196 k-points, 800 eV cutoff): 90 s on 4 vCPUs (Intel Xeon)."]}}